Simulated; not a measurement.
{"formula": "Zr3Au2", "space_group": "P4/mmm", "property": "Bader charges", "method": {"name": "r²SCAN, with Bader's analysis of the density", "program": "our DFT code", "known_error": "In our tests on over 100 crystals, our DFT code's and VASP's mean charges of an element differed by 0.01 e in the median, and by about 0.3 e at most, in perchlorates, where our DFT code's match a calculation with all the electrons."}, "notes": ["Sites are numbered by element in the order of the structure's list, and are given only where an element's atoms differ by 0.05 e or more.", "A Bader charge is not an oxidation state: in a salt it's usually smaller, and in an alloy it also counts how the atoms share the space.", "Our own script averages the atoms' charges, and gives any maximum of the density on a bond between two like atoms of a non-metal or metalloid to those atoms.", "Electrons between the atoms, as in an electride, count as an atom's unless the density has a maximum there.", "The values leave out spin–orbit coupling."], "caution": "The crystal's structure or ground state is in some doubt; see the notes after the results.", "structure": {"cell": {"a": 3.182, "c": 20.202}, "sites": [["Zr", "1a", 0, 0, 0], ["Zr", "1d", 0.5, 0.5, 0.5], ["Zr", "2g", 0, 0, 0.1945], ["Zr", "2g", 0, 0, 0.3895], ["Au", "2h", 0.5, 0.5, 0.0978], ["Au", "2h", 0.5, 0.5, 0.2931]], "relaxed_in": "r²SCAN", "starting_structure": "a calculated one from the Alexandria database"}, "values": {"mean_charges_e": {"Zr": 0.99, "Au": -1.48}, "charges_of_unlike_sites_e": {"Zr1": 1.5, "Zr2": 0.31, "Zr3": 1.48, "Zr4": 0.58}, "mean_basin_volumes_Å3": {"Zr": 17.5, "Au": 24.9}}, "ground_state": {"method": "r²SCAN", "program": "our DFT code", "energy_above_hull_meV_per_atom": 78, "magnetic_order": "ferrimagnetic", "kind_of_order_is_decided_in_this_method": false}, "notes_on_the_results": {"notes": ["The remaining notes are on the crystal's structure and ground state.", "DFT often gives a metal weak moments that the real one lacks, so this one's may not be real."]}, "run_times": {"this_property": ["Our DFT code, r²SCAN single point with Bader charges (10 atoms, 484 k-points, spin-polarised): 2.9 min on 16 vCPUs (AMD EPYC)."]}}